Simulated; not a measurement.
{"material": "amorphous SiO₂/largely crystalline HfO₂ with an oxide layer of 75% Ba and 25% Tb", "family": "dipole layers between amorphous silica and largely crystalline hafnia", "design": {"dopant": "Tb", "codopant": "Ba", "share": 75}, "added_cations_1e14_per_cm2": {"Ba": 5.44, "Tb": 1.81}, "method": "Learned potentials made this structure. NEP89 quenched the two films, and PET-MAD relaxed them, and then, with every mass set to 25 u, melted the middle of the stack at 5000 K, held it at 3200 K for 4.5 ps, cooled it to 1400 K in 9 ps and then to 100 K, and relaxed it. r²SCAN in our DFT code at 500 eV (PAW, Γ point, dipole correction) then relaxed it for up to 12 steps, towards 0.12 eV/Å. Atoms tagged 0 stayed where the potentials put them, and those tagged 2 moved as one body. The undoped stacks' and crystalline oxides' values were calculated beforehand in our DFT code, with the same PAW files. A threshold shift is the vacuum step of a blank, which is the same stack with a layer of HfO₂, less this stack's. The learned potential is poor for open 4f shells, so it melted Y in place of Tb, and only the DFT relaxation tells the two apart. There Tb is trivalent, with its 4f electrons held in the core, so their levels are left out of the gap.", "check_against_measurements": "This method missed its check: for six elements, differences between mean shifts were 0.32 V off, where 0.25 was allowed and predicting no change gives 0.44. That supports a large change's direction, and not its size. The other quantities are unchecked. No measured shift was compared for Ba. No measured shift was compared for Tb.", "limits": "There is no silicon channel, gate metal or fixed charge, and the layer was put at the interface by hand. The potentials have no explicit long-range electrostatics. PET-MAD's energies favour large dipoles more than r²SCAN's do, so it probably exaggerates differences between layers. The slab's free faces can set its gap. The melt's height is fixed by an assumed volume for each oxide, which the added thickness mostly repeats.", "note": "This is one small glass. Its step scatters from glass to glass by 0.6 to 1.2 V, depending on the layer, so only the mean of many is a prediction. A state's shares are as our DFT code divides it among the atoms, and another division would give other shares.", "caution": "Some of these results are doubtful; see the notes after them.", "zero_of_the_shifts": "The blank only adds HfO₂ to HfO₂, which should shift nothing, yet its vacuum step lies 0.26 ± 0.05 V from that of the stack with no layer, for an unknown cause. So the zero of these shifts is unsure by about that much, and those from the blank were mostly more negative than the measured ones.", "threshold_shift_of_all_cells_V": {"mean": -1.059, "standard_error": 0.084, "cells": 127, "mean_from_the_stack_with_no_layer": -0.798}, "r2SCAN": {"vacuum_step_hafnia_less_silica_eV": -1.133, "slab_gap_eV": 3.69, "highest_filled_state_shares": {"Si": 0.05, "O": 0.94, "Hf": 0.0, "Ba": 0.01, "Tb": 0.0}, "lowest_empty_state_shares": {"Si": 0.0, "O": 0.4, "Hf": 0.6, "Ba": 0.0, "Tb": 0.0}, "threshold_shift_V": -0.842, "largest_force_left_eV_per_angstrom": 0.108, "dopants": {"Ba": {"effective_coordination_number": 5.14, "oxygen_bond_angstrom": 2.694, "share_of_its_oxygens_on_Si": 0.57, "share_of_its_oxygens_on_Hf": 0.46}, "Tb": {"effective_coordination_number": 5.63, "oxygen_bond_angstrom": 2.295, "share_of_its_oxygens_on_Si": 0.25, "share_of_its_oxygens_on_Hf": 0.83}}, "Si_O_Si_bridges": 42, "oxygens_on_one_Si": 12, "O_O_bonds": 0}, "structure_from_the_learned_potentials": {"cell_angstrom": [10.5, 10.5, 30.0], "elements": "Si Si O O O Si O Si Si O O Si O O Si O O O O O O Si O O Si Si Si Si O O O Si O O O O Si O Si O O O O O Si O O O Si O O Si O Si O O Si O O O Si O Si O O O O O Si O Si O O O O Hf O Hf O Hf O O Hf O Hf Hf O O Hf O O O Hf O Hf O Hf O O O Hf O Hf O Hf Hf O Hf O O O O O O O O O O O O Hf O O O O Hf Hf O O Hf O O O Hf Hf Hf O Hf O O Hf O O O O O O O Ba O Tb Ba O Ba O O O Ba Ba Ba Tb", "tags": "01101100010001111011011010111101100111011111110010010011101000001100010021211111222212222112121221111122111221211121212122121212122221222111221111111111111111111", "positions_angstrom": [[5.265, 9.789, 6.433], [7.41, 5.892, 9.457], [4.03, 9.641, 12.146], [4.364, 3.748, 6.838], [8.537, 5.434, 10.586], [1.079, 7.154, 11.908], [2.082, 4.79, 7.489], [4.171, 7.804, 8.447], [0.012, 1.104, 7.16], [3.83, 0.756, 14.436], [4.382, 6.175, 8.166], [0.307, 8.926, 6.169], [2.952, 1.602, 7.643], [0.242, 1.896, 13.332], [9.158, 8.713, 11.628], [7.64, 8.77, 12.008], [6.67, 7.643, 15.91], [5.263, 8.869, 7.811], [10.104, 3.713, 11.666], [9.895, 10.162, 11.956], [6.665, 4.502, 8.959], [2.611, 9.802, 11.313], [1.796, 2.919, 9.422], [0.81, 10.486, 6.272], [0.347, 0.224, 13.136], [8.231, 9.89, 6.406], [9.506, 2.841, 12.906], [5.89, 6.231, 15.611], [2.118, 6.623, 12.988], [1.839, 0.256, 12.431], [0.596, 0.721, 8.658], [7.394, 3.788, 14.733], [7.43, 10.161, 15.866], [3.448, 6.298, 5.797], [4.139, 8.991, 5.507], [5.27, 5.592, 16.951], [4.749, 10.445, 13.412], [6.772, 2.668, 10.848], [2.056, 1.378, 8.976], [1.712, 8.48, 11.139], [9.304, 8.414, 9.979], [0.191, 10.067, 14.568], [6.428, 6.974, 10.029], [5.673, 9.298, 14.055], [10.051, 4.905, 10.509], [5.658, 1.029, 12.532], [1.498, 8.148, 5.378], [10.365, 4.466, 8.965], [6.163, 9.155, 15.616], [6.758, 9.815, 5.747], [2.825, 8.132, 7.588], [5.736, 3.518, 9.89], [8.307, 6.558, 8.258], [2.994, 7.885, 5.981], [4.046, 8.271, 9.954], [2.784, 0.423, 10.09], [6.74, 2.223, 12.382], [8.932, 0.849, 6.797], [10.106, 7.624, 12.438], [9.318, 9.075, 5.479], [3.603, 5.219, 7.058], [0.397, 2.699, 7.05], [4.455, 2.186, 7.445], [5.073, 0.924, 6.608], [4.579, 4.056, 10.856], [0.746, 5.942, 10.847], [5.297, 2.321, 8.844], [10.45, 8.149, 7.587], [1.056, 3.74, 8.158], [4.8, 6.342, 14.467], [9.045, 8.014, 8.416], [8.076, 9.159, 7.839], [2.091, 5.714, 24.563], [9.136, 1.707, 20.568], [9.086, 5.713, 24.559], [8.426, 8.532, 19.346], [2.974, 0.561, 18.631], [3.724, 3.231, 20.556], [1.897, 9.393, 16.869], [7.195, 0.756, 20.51], [9.08, 2.904, 24.619], [2.085, 0.463, 24.569], [0.338, 1.755, 24.197], [0.342, 0.501, 22.613], [1.748, 3.564, 17.65], [9.093, 9.592, 23.099], [9.091, 0.464, 24.57], [0.337, 3.228, 22.81], [3.839, 7.003, 24.195], [5.126, 1.785, 20.391], [7.287, 10.199, 18.755], [5.588, 8.153, 24.622], [7.526, 5.613, 20.4], [5.584, 0.463, 24.555], [1.894, 8.998, 18.854], [7.346, 0.496, 22.612], [2.089, 4.341, 23.091], [9.166, 4.389, 20.922], [2.137, 4.59, 20.972], [3.536, 3.851, 18.646], [9.16, 3.037, 19.041], [5.692, 9.855, 21.034], [9.084, 4.338, 23.093], [7.324, 5.75, 22.613], [0.42, 5.694, 20.358], [3.878, 0.118, 20.424], [2.164, 2.101, 16.41], [5.582, 4.343, 23.095], [2.091, 2.905, 24.62], [6.832, 7.296, 19.64], [2.089, 8.155, 24.621], [1.966, 9.785, 20.939], [5.621, 4.523, 20.792], [5.162, 1.692, 17.178], [7.343, 8.474, 22.81], [7.191, 2.27, 19.003], [5.584, 5.711, 24.573], [8.745, 9.705, 20.951], [3.826, 0.494, 22.608], [9.346, 8.362, 17.56], [5.589, 9.585, 23.092], [5.581, 2.903, 24.62], [9.27, 6.882, 20.268], [3.84, 8.47, 22.802], [7.776, 4.705, 18.612], [3.834, 1.754, 24.189], [3.501, 0.588, 16.689], [3.836, 3.218, 22.794], [2.425, 1.813, 20.868], [7.338, 7.003, 24.197], [0.342, 8.474, 22.8], [0.343, 5.751, 22.608], [7.331, 3.223, 22.8], [0.573, 0.934, 20.474], [0.341, 7.007, 24.191], [2.09, 9.591, 23.093], [3.843, 5.747, 22.611], [7.148, 1.096, 17.228], [1.436, 5.003, 16.388], [6.386, 3.362, 13.501], [7.334, 1.757, 24.191], [9.094, 8.153, 24.622], [1.535, 7.091, 19.42], [7.12, 2.982, 16.086], [0.043, 4.691, 18.645], [0.625, 2.36, 19.002], [0.187, 10.104, 19.016], [7.201, 5.35, 15.087], [6.316, 9.706, 10.182], [3.807, 8.866, 19.35], [10.218, 10.227, 16.696], [9.413, 5.991, 16.638], [8.281, 1.812, 12.631], [4.153, 6.689, 20.182], [4.863, 9.522, 16.486], [8.944, 3.748, 14.15], [9.119, 1.628, 17.361], [2.606, 7.079, 15.453], [2.845, 2.868, 12.689], [4.782, 6.643, 11.899], [5.746, 3.757, 17.955]]}, "structure_after_r2SCAN": {"cell_angstrom": [10.5, 10.5, 30.0], "elements": "Si Si O O O Si O Si Si O O Si O O Si O O O O O O Si O O Si Si Si Si O O O Si O O O O Si O Si O O O O O Si O O O Si O O Si O Si O O Si O O O Si O Si O O O O O Si O Si O O O O Hf O Hf O Hf O O Hf O Hf Hf O O Hf O O O Hf O Hf O Hf O O O Hf O Hf O Hf Hf O Hf O O O O O O O O O O O O Hf O O O O Hf Hf O O Hf O O O Hf Hf Hf O Hf O O Hf O O O O O O O Ba O Tb Ba O Ba O O O Ba Ba Ba Tb", "tags": "01101100010001111011011010111101100111011111110010010011101000001100010021211111222212222112121221111122111221211121212122121212122221222111221111111111111111111", "positions_angstrom": [[5.265, 9.789, 6.433], [7.415, 5.886, 9.454], [4.22, 9.586, 12.048], [4.364, 3.748, 6.838], [8.538, 5.43, 10.592], [1.113, 7.13, 11.88], [2.082, 4.79, 7.489], [4.171, 7.804, 8.447], [0.012, 1.104, 7.16], [4.008, 0.728, 14.309], [4.382, 6.175, 8.166], [0.307, 8.926, 6.169], [2.952, 1.602, 7.643], [0.4, 1.825, 13.255], [9.249, 8.743, 11.595], [7.741, 8.869, 11.975], [7.067, 7.824, 15.677], [5.263, 8.869, 7.811], [10.181, 3.65, 11.554], [10.057, 10.162, 11.839], [6.665, 4.502, 8.959], [2.835, 9.675, 11.096], [1.798, 2.917, 9.404], [0.81, 10.486, 6.272], [0.624, 0.169, 12.934], [8.231, 9.89, 6.406], [9.667, 2.772, 12.8], [6.209, 6.444, 15.414], [2.144, 6.55, 12.948], [2.075, 0.239, 12.213], [0.596, 0.721, 8.658], [7.636, 3.952, 14.532], [7.831, 10.371, 15.574], [3.448, 6.298, 5.797], [4.139, 8.991, 5.507], [5.726, 5.826, 16.812], [4.927, 10.453, 13.25], [6.933, 2.653, 10.747], [2.056, 1.378, 8.976], [1.79, 8.431, 11.144], [9.336, 8.4, 9.96], [0.591, 9.944, 14.348], [6.418, 6.997, 9.983], [5.933, 9.41, 13.919], [10.058, 4.898, 10.491], [5.78, 1.081, 12.414], [1.498, 8.148, 5.378], [10.365, 4.466, 8.965], [6.565, 9.345, 15.416], [6.758, 9.815, 5.747], [2.825, 8.132, 7.588], [5.797, 3.483, 9.89], [8.307, 6.558, 8.258], [2.994, 7.885, 5.981], [3.977, 8.353, 9.943], [2.885, 0.315, 9.894], [6.892, 2.241, 12.286], [8.932, 0.849, 6.797], [10.151, 7.63, 12.42], [9.318, 9.075, 5.479], [3.603, 5.219, 7.058], [0.397, 2.699, 7.05], [4.455, 2.186, 7.445], [5.073, 0.924, 6.608], [4.721, 4.04, 10.92], [0.737, 5.956, 10.809], [5.297, 2.321, 8.844], [10.45, 8.149, 7.587], [1.056, 3.74, 8.158], [5.024, 6.569, 14.364], [9.045, 8.014, 8.416], [8.076, 9.159, 7.839], [2.562, 6.072, 24.243], [9.634, 2.033, 20.256], [9.558, 6.072, 24.24], [8.97, 8.822, 19.037], [3.261, 0.9, 18.392], [4.121, 3.578, 20.26], [2.332, 9.695, 16.638], [7.711, 1.019, 20.196], [9.551, 3.262, 24.299], [2.557, 0.821, 24.249], [0.809, 2.113, 23.877], [0.813, 0.86, 22.294], [2.175, 3.815, 17.301], [9.565, 9.951, 22.78], [9.563, 0.823, 24.251], [0.808, 3.586, 22.491], [4.31, 7.361, 23.875], [5.509, 2.162, 19.95], [7.808, 10.448, 18.447], [6.06, 8.511, 24.302], [8.017, 5.922, 20.078], [6.056, 0.821, 24.236], [2.313, 9.281, 18.622], [7.818, 0.854, 22.293], [2.561, 4.699, 22.772], [9.651, 4.707, 20.601], [2.586, 4.942, 20.666], [3.893, 4.164, 18.339], [9.613, 3.311, 18.694], [6.152, 10.227, 20.712], [9.556, 4.697, 22.774], [7.796, 6.108, 22.293], [0.884, 5.972, 20.021], [4.321, 0.479, 20.118], [2.69, 2.377, 16.007], [6.053, 4.701, 22.776], [2.562, 3.264, 24.3], [7.356, 7.608, 19.308], [2.56, 8.514, 24.301], [2.412, 10.114, 20.638], [6.106, 4.854, 20.429], [5.562, 1.893, 16.976], [7.815, 8.832, 22.49], [7.679, 2.501, 18.714], [6.055, 6.069, 24.254], [9.208, 10.032, 20.652], [4.298, 0.852, 22.288], [9.823, 8.557, 17.226], [6.061, 9.943, 22.772], [6.053, 3.262, 24.3], [9.77, 7.197, 19.988], [4.311, 8.828, 22.482], [8.257, 4.97, 18.315], [4.305, 2.112, 23.869], [3.93, 0.77, 16.5], [4.307, 3.576, 22.475], [2.838, 2.168, 20.6], [7.809, 7.361, 23.877], [0.813, 8.832, 22.48], [0.815, 6.109, 22.288], [7.803, 3.582, 22.481], [1.033, 1.239, 20.141], [0.813, 7.365, 23.871], [2.562, 9.95, 22.774], [4.314, 6.105, 22.291], [7.553, 1.325, 16.928], [1.821, 5.16, 15.964], [6.582, 3.414, 13.391], [7.806, 2.115, 23.871], [9.565, 8.511, 24.303], [2.023, 7.358, 19.077], [7.422, 3.252, 15.946], [0.518, 4.963, 18.309], [1.053, 2.588, 18.591], [0.549, 10.316, 18.757], [7.45, 5.537, 14.756], [6.418, 9.741, 10.148], [4.248, 9.231, 19.052], [10.618, 10.45, 16.418], [9.73, 6.23, 16.236], [8.409, 1.776, 12.583], [4.689, 7.014, 19.747], [5.339, 9.762, 16.374], [9.183, 3.779, 14.0], [9.522, 1.897, 16.999], [2.821, 7.428, 15.208], [2.922, 2.976, 13.402], [4.743, 6.506, 11.793], [6.16, 3.957, 17.831]]}, "notes_on_the_results": {"known_limit": "Where our DFT code holds a lanthanide's 4f shell in the core, it uses pslibrary's PAW files with an added f projector. That projector was set by agreement with VASP, so a repeat in VASP isn't wholly independent. "}, "run_times": ["melt and quench of 2 cells with the learned potential PET-MAD, 64 runs (161 atoms): 2,252 to 5,806 s each on 4 vCPUs (AMD EPYC, Intel Xeon).", "r²SCAN relaxation in our DFT code, 127 runs (161 atoms): 147 to 1,047 s each on 16 vCPUs (AMD EPYC, Intel Xeon).", "HSE06 single point in our DFT code, 4 runs (161 atoms): 501 to 868 s each on 16 vCPUs (AMD EPYC, Intel Xeon)."]}